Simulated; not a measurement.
{"formula": "NaAg5Cl6", "space_group": "C2/m", "property": "refractive index and optical absorption", "method": {"name": "r²SCAN by independent particles, moved to HSE06's gap, without excitons, local fields, phonons or spin–orbit coupling", "program": "dft", "known_error": "In our tests on 54 crystals with direct gaps over 1.2 eV, it missed the refractive index measured below the gap by 3% on average, while Abbe numbers were about a quarter too high, and absorption near the edge was often only half the measured."}, "notes": ["The onsets share the error of HSE06's gap. In our tests on 80 compounds of Cu or Ag, HSE06 missed the measured gap by 0.35 eV on average, and was usually too narrow.", "The remaining notes are on the crystal's structure and ground state.", "r²SCAN puts Cu's and Ag's filled d levels too high, so such a compound's gap is typically 1 to 2 eV too narrow, and can close."], "values": {"refractive_index_at_long_wavelengths": 1.98, "electronic_permittivity": 3.92, "refractive_index_at_589_nm": 2.03, "birefringence_at_long_wavelengths": 0.001, "birefringence_at_589_nm": 0.002, "abbe_number": 27, "onset_of_direct_absorption_at_1_per_μm_eV": 4.35, "onset_above_band_gap_eV": 1.58, "onset_of_direct_absorption_at_10_per_μm_eV": 4.77, "direct_absorption_at_589_nm_per_μm": 0, "efficiency_of_an_ideal_solar_cell_0.5_μm_thick_by_direct_absorption_percent": 0.2}, "structure": {"cell": {"a": 6.802, "b": 11.787, "c": 6.808, "beta": 109.47}, "sites": [["Na", "2a", 0, 0, 0], ["Ag", "2d", 0, 0.5, 0.5], ["Ag", "4g", 0, 0.3328, 0], ["Ag", "4h", 0, 0.1657, 0.5], ["Cl", "4i", 0.2516, 0, 0.7491], ["Cl", "8j", 0.2485, 0.3324, 0.7492]], "relaxed_in": "r²SCAN", "starting_structure": "a calculated one from the Alexandria database"}, "ground_state": {"method": "r²SCAN", "program": "dft", "energy_above_hull_meV_per_atom": 2, "magnetic_order": "none"}, "notes_on_the_results": {"notes": ["Every transition is moved up by 0.94 eV, which makes the least direct gap 2.82 eV, as in HSE06. The band gap in HSE06 is 2.77 eV, and without phonons nothing is absorbed between the two.", "The transition across r²SCAN's least direct gap, at Γ, is forbidden or nearly so: its Kane energy 2|p|²/m is under 0.01 eV. The first transition at that point whose mean Kane energy is 1 eV or more lies 2.22 eV higher.", "Direct absorption that is under 1 per μm, but can still matter in a thick piece, begins at the least direct gap of 2.82 eV.", "Some polarisation reaches 1 per μm at 4.20 eV, and at 4.50 eV all of them do, a spread of 0.30 eV. The first polarisation lies at 53° from a and the last at 33° from c, 90° apart.", "Up to 10 eV, the mean ε₂, smoothed by 0.1 eV, has peaks of 4.5 at 6.4 eV and 3.5 at 7.9 eV.", "Sunlight (AM1.5G) offers 3.4 mA/cm² above the band gap of 2.77 eV, of which a film 500 nm thick on a mirror, with no reflection at its front, absorbs 0.1 by direct transitions. With only the radiative loss of a perfect absorber with that gap, a film's efficiency would be 0.2%."]}, "run_times": {"this_property": ["HSE06 single point with band energies (12 atoms, 36 k-points, bands at 4 k-points): 23 s on 16 vCPUs (Intel Xeon).", "r²SCAN single point with independent-particle optics (12 atoms, 4×4×4 k-mesh, 122 bands, k·p interpolation between the k-points): 2.0 min on 4 vCPUs (Intel Xeon).", "r²SCAN single point with independent-particle optics (12 atoms, 4×4×4 k-mesh, 1 k-point for the optics, 21 empty bands): 34 s on 4 vCPUs (Intel Xeon).", "Together these used 17 vCPU-minutes."]}}